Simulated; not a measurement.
{"reaction": "CH3I → CH2I + H", "what": "Loss of H from iodomethane as a radical, in the gas", "about": "Each species is calculated as one uncharged molecule in vacuum, in its lowest form found, whatever its form in a real solid, liquid or vapour. Molecules are chosen to fill series, and some have never been made.", "series": ["Loss of H from MH3I as a radical, in the gas", "Loss of H from CH3Z as a radical, in the gas", "Loss of H from CHₙI₄₋ₙ as a radical, in the gas"], "method": {"program": "Our DFT code, in Gaussian basis sets, with all electrons and scalar relativity (X2C).", "structures": "Shapes, conformers and spins were searched with the learned potential OrbMol-v2. The lowest few of each spin were then relaxed in PBE0-D3(BJ), which also gave the harmonic vibrations. That used x2c-TZVPPall on C and H, and the energies' basis on other atoms.", "energies": "Single points on those structures, each with a search for lower electronic states, in x2c-TZVPPall (quadruple zeta from K on) with added diffuse functions, and with no counterpoise correction. Open shells are unrestricted, and so is a singlet where that lowers it. Each species has the spin that is lowest in ωB97M-V, which is the main method. ωB97M(2) is a double hybrid.", "CCSD(T)": "On restricted Hartree–Fock orbitals, in x2c-TZVPPall, plus MP2's change on going to x2c-QZVPPall with added diffuse functions. Hf to Hg instead have cc-pwCVTZ-PP and cc-pwCVQZ-PP, with core potentials. The valence is correlated, with any shells just under it, and the rest is frozen. It isn't extrapolated to a complete basis.", "ωB97M-V in PySCF": "A repeat in a second code, PySCF, on the same structures, in def2-TZVPPD, which has core potentials beyond Kr and otherwise no relativity.", "thermal_terms": "An ideal gas at 1 bar, of rigid rotors with PBE0-D3(BJ)'s unscaled harmonic vibrations. The entropy of modes under about 100 cm⁻¹ is damped by Grimme's formula. Only one conformer counts, so entropies and free energies of floppy molecules are rough. All the methods share these terms, and the spin–orbit shift.", "charges_and_bond_orders": "Intrinsic charges and spin populations come from our DFT code's own form of intrinsic atomic orbitals, and bond orders are Wiberg–Mayer indices in similar orbitals.", "spin_orbit_coupling": "Its shift is that of self-consistent two-component PBE0, in a triple-zeta basis with spin–orbit core potentials on heavy atoms. A light degenerate radical has its first-order lowering instead, and a free F, Cl or Br atom has its hydride's shift plus that lowering (an atom's from our DFT code's built-in PBE atom)."}, "check_against_measurements": "On 36 measured main-group bond enthalpies (nearly all to H, halogens or alkyls, and none of them to Ga or In), ωB97M-V is off by a mean of 10 kJ/mol (3.1%), and passes the marks that were set beforehand. Its changes between like molecules are 18% off, and 40 of the 40 clear ones have the right sign. The other methods' mean errors are PBE0-D3(BJ) 4.7% on 39, r²SCAN-D4 5.4% on 39, ωB97M(2) 3.3%, CCSD(T) 3.3% on 38. Cases that the two ωB97M functionals were probably fitted to don't count for those.", "check_of_the_search": "Of 139 random reactions that were searched again, with 2.5 times the effort and other random starts, 0 of 263 species and 2 of 32 saddles came out over 4 kJ/mol lower. The largest fall in a barrier was 41 kJ/mol (13%). The reaction enthalpies moved by a mean of 0.1 kJ/mol (0.04%). That leaves out 1 whose repeat hadn't ended.", "products_less_reactants": {"enthalpy_at_298_K_kJ_per_mol": {"ωB97M-V": 422.6, "PBE0-D3(BJ)": 407.8, "r²SCAN-D4": 400.9, "ωB97M(2)": 424.1, "CCSD(T)": 421.4, "ωB97M-V in PySCF": 423.1}, "agreement": "The 6 values agree on its sign. They span 23 kJ/mol, or 5% of ωB97M-V's.", "its_parts_kJ_per_mol": {"ωB97M-V electronic energy": 453.9, "spin–orbit shift": 0.2, "PBE0-D3(BJ) zero-point energy": -38.8, "heating to 298 K": 7.3}, "PBE0-D3(BJ)_entropy_at_298_K_J_per_mol_K": 127, "ωB97M-V_Gibbs_energy_at_1_bar_kJ_per_mol": {"298 K": 385, "500 K": 358, "700 K": 330}, "D3(BJ)_dispersion's_part_of_PBE0's_value_kJ_per_mol": 1.2}, "the_broken_bond_in_PBE0-D3(BJ)": {"ligand": "H", "distances_Å": {"C–H": 1.085}, "bond_order": 0.94, "relaxed_force_constant_N_per_m": 551, "ligand's_intrinsic_charge_e": 0.21, "ligand's_Bader_charge_e": 0.05, "electronic_energy_to_part_the_unrelaxed_fragments_kJ_per_mol": 465, "their_relaxation_afterwards_kJ_per_mol": {"the rest": -26, "the ligand": 0}}, "ceilings_on_the_rate": {"method": "A rough ceiling, as no path was searched: the equilibrium constant, times the rate at which the two products would rejoin if every collision of hard spheres 5 Å across did so, and at most kT/h. A barrier to rejoining, a change of spin or the need to line up makes the real rate lower, perhaps by powers of ten. It's the forward rate alone, in the high-pressure limit, so a small molecule at a reactor's pressure can be far slower, and a surface far faster. The rates aren't checked against measurements, and an error of 10 kJ/mol changes one 8-fold at 300 °C. The methods share their entropies, whose error can be tenfold too, and isn't in the spread.", "200 °C": {"log10_of_the_rate_per_s": {"ωB97M-V": -29.3, "PBE0-D3(BJ)": -27.7, "r²SCAN-D4": -26.9, "ωB97M(2)": -29.5, "CCSD(T)": -29.2}, "spread_across_methods_in_powers_of_ten": 2.6, "in_ωB97M-V": {"set_by": "the products' parting", "ΔH_kJ_per_mol": 426, "log10_of_the_prefactor_of_exp(−ΔH/RT)_per_s": 17.7}}, "300 °C": {"log10_of_the_rate_per_s": {"ωB97M-V": -21.2, "PBE0-D3(BJ)": -19.8, "r²SCAN-D4": -19.2, "ωB97M(2)": -21.3, "CCSD(T)": -21.0}, "spread_across_methods_in_powers_of_ten": 2.1, "in_ωB97M-V": {"set_by": "the products' parting", "ΔH_kJ_per_mol": 428, "log10_of_the_prefactor_of_exp(−ΔH/RT)_per_s": 17.9}}, "400 °C": {"log10_of_the_rate_per_s": {"ωB97M-V": -15.4, "PBE0-D3(BJ)": -14.2, "r²SCAN-D4": -13.7, "ωB97M(2)": -15.5, "CCSD(T)": -15.3}, "spread_across_methods_in_powers_of_ten": 1.8, "in_ωB97M-V": {"set_by": "the products' parting", "ΔH_kJ_per_mol": 430, "log10_of_the_prefactor_of_exp(−ΔH/RT)_per_s": 18.0}}}, "species": [{"species": "CH3I", "name": "iodomethane", "formula": "CH3I", "spin": "singlet", "starts_relaxed": {"by the learned potential": 16, "by DFT, until clearly higher": 3}, "in_PBE0-D3(BJ)": {"bonds_to_the_centre": [{"ligand": "H", "count": 3, "distances_Å": {"C–H": 1.085}, "bond_order": 0.94, "relaxed_force_constant_N_per_m": 551, "ligand's_intrinsic_charge_e": 0.21}, {"ligand": "I", "count": 1, "distances_Å": {"C–I": 2.129}, "bond_order": 1.02, "relaxed_force_constant_N_per_m": 225, "ligand's_intrinsic_charge_e": 0.02}], "angles_degrees": {"H–C–H": [111], "H–C–I": [108]}, "centre's_charge_e": {"intrinsic": -0.66, "Bader": -0.17}, "dipole_moment_D": 1.72, "highest_filled_level_eV": -7.31, "orbital_gap_eV": 6.37, "zero_point_energy_kJ_per_mol": 96.2, "entropy_at_298_K_J_per_mol_K": 253, "strongest_harmonic_infrared_bands_[cm⁻¹,km/mol]": [[558, 2], [897, 11], [1278, 20], [1463, 12], [3101, 8]], "atoms_Å": "C 0.000 0.000 0.000; H 0.776 -0.603 -0.459; H 0.283 1.047 0.030; H -0.249 -0.367 0.990; I -1.745 -0.164 -1.208"}}, {"species": "CH2I", "name": "dihydridoiodocarbon", "formula": "CH2I", "spin": "doublet", "⟨S²⟩_in_ωB97M-V": 0.756, "starts_relaxed": {"by the learned potential": 16, "by DFT, until clearly higher": 3}, "in_PBE0-D3(BJ)": {"bonds_to_the_centre": [{"ligand": "H", "count": 2, "distances_Å": {"C–H": 1.078}, "bond_order": 0.94, "relaxed_force_constant_N_per_m": 581, "ligand's_intrinsic_charge_e": 0.21}, {"ligand": "I", "count": 1, "distances_Å": {"C–I": 2.028}, "bond_order": 1.24, "relaxed_force_constant_N_per_m": 294, "ligand's_intrinsic_charge_e": 0.18}], "angles_degrees": {"H–C–H": [123], "H–C–I": [118]}, "centre's_charge_e": {"intrinsic": -0.6, "Bader": -0.33}, "centre's_intrinsic_spin_population": 0.96, "dipole_moment_D": 0.75, "highest_filled_level_eV": -6.23, "orbital_gap_eV": 4.13, "zero_point_energy_kJ_per_mol": 57.4, "entropy_at_298_K_J_per_mol_K": 265, "strongest_harmonic_infrared_bands_[cm⁻¹,km/mol]": [[230, 59], [641, 6], [853, 3], [1355, 22], [3336, 2]], "atoms_Å": "C 0.000 0.000 0.000; H -0.210 -0.973 -0.414; H -0.391 0.915 -0.415; I 1.191 0.115 1.637"}}, {"species": "H", "name": "hydrogen atom", "formula": "H", "smiles": "[H]", "spin": "doublet", "⟨S²⟩_in_ωB97M-V": 0.75}], "run_times": ["search over shapes, conformers and spins, with the learned potential OrbMol-v2, 2 runs (4 to 5 atoms): 14 to 16 s each on 4 vCPUs (AMD EPYC).", "PBE0-D3(BJ) relaxations and vibrations, in our DFT code, 3 runs (1 to 5 atoms): 4 to 101 s each on 4 vCPUs (AMD EPYC, Intel Xeon).", "single points in four functionals, with PBE0's charges and bond orders, in our DFT code, 3 runs (1 to 5 atoms): 7 to 45 s each on 4 vCPUs (AMD EPYC, Intel Xeon).", "PBE0 single points without and with spin–orbit coupling, in our DFT code, 3 runs (1 to 5 atoms): 3 to 17 s each on 4 vCPUs (AMD EPYC).", "CCSD(T) in a triple-zeta basis, and MP2 in a quadruple-zeta one, in our DFT code (5 atoms): 10 s on 8 vCPUs (AMD EPYC).", "CCSD(T) in a triple-zeta basis, and MP2 in a quadruple-zeta one, in our DFT code, 2 runs (1 to 4 atoms): 2 to 22 s each on 4 vCPUs (AMD EPYC).", "PBE0-D3(BJ) single points of the two unrelaxed fragments, in our DFT code (4 atoms): 9 s on 4 vCPUs (AMD EPYC)."]}